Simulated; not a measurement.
{"formula": "Ba2CaLaSe4", "space_group": "P2/m", "property": "plasma frequency and Fermi velocity", "method": {"name": "r²SCAN+rVV10", "program": "The DFT code and BoltzTraP2 26.3.1", "known_error": "In our tests on 28 metals, its plasma frequencies missed the measured ones by 13% in the median and were mostly too high, most of all in the magnets Fe and FeSn, at 1.7 and 2.6 times the measured."}, "notes": ["BoltzTraP2 interpolated the bands from 666 irreducible k-points. The sums over the Fermi surface are at 300 K, without spin–orbit coupling. The plasma frequency is Drude's, unscreened. All electrons are taken to have one mean free path λ, which isn't calculated. Correlations that make electrons heavier are left out."], "structure": {"cell": {"a": 7.634, "b": 4.413, "c": 7.794, "beta": 109.12}, "sites": [["Ba", "1a", 0, 0, 0], ["Ba", "1e", 0.5, 0.5, 0], ["Ca", "1f", 0, 0.5, 0.5], ["La", "1g", 0.5, 0, 0.5], ["Se", "2m", 0.2387, 0, 0.7227], ["Se", "2n", 0.255, 0.5, 0.2743]], "relaxed_in": "r²SCAN+rVV10", "starting_structure": "a calculated one from the Alexandria database"}, "values": {"plasma_frequency_eV": 3.07, "rms_fermi_velocity_1e5_m_per_s": 6.45, "resistivity_times_mean_free_path_1e-16_ohm_m2": 33.9, "lowest_plasma_frequency_eV": 2.86, "highest_plasma_frequency_eV": 3.18, "resistivity_times_mean_free_path_along_best_axis_1e-16_ohm_m2": 31.7, "resistivity_times_mean_free_path_along_worst_axis_1e-16_ohm_m2": 38.7}, "ground_state": {"method": "r²SCAN+rVV10", "program": "dft", "energy_above_hull_meV_per_atom": 39, "magnetic_order": "none"}, "notes_on_the_results": {"notes": ["The plasma frequency is 3.18 eV along b, 3.15 along [101] and 2.86 at 2° from [10−1], with a root mean square of 3.07. On their own k-mesh, these sums have 0.27 states per eV and atom at the Fermi level.", "The resistivity times λ is 31.7 × 10⁻¹⁶ Ω m² along [101], 32.2 along b and 38.7 along [10−1], with a harmonic mean of 33.9."]}, "run_times": {"this_property": ["r²SCAN+rVV10 single point with band energies, 5 runs (8 atoms, 200 k-points): from 10 s (bands at 100 k-points) to 24 s (bands at 320 k-points) on 16 vCPUs, summing to 85 s.", "BoltzTraP2, band interpolation and Boltzmann transport, 3 runs (8 atoms, 2 bands): from 3 s (100 irreducible k-points) to 5 s (666 irreducible k-points) on 4 vCPUs (Intel Xeon), summing to 12 s.", "Together these used 23 vCPU-minutes."]}}